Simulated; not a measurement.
{"property": "hyperfine couplings of a paramagnetic defect, as ESR and ENDOR would see them", "host": "Hf₀.₅Zr₀.₅O₂ in hafnia's polar orthorhombic form, with Hf and Zr in alternate (001) planes", "formula": "HfZrO4", "defect": "Al on a site of Zr next to W on a site of Hf", "symbol": "Al_Zr–W_Hf", "charge": 2, "spin_S": "1/2", "method": "Every coupling is calculated by DFT, and not measured, in the plane-wave PAW program VASP 6.6.1 (a patched build), with the tensors as in Szász, Hornos, Marsman and Gali (Phys. Rev. B 88, 075202). Each is under its method's name: the screened hybrid HSE06; DD-PBE0, an unscreened hybrid with a share of 1/ε∞ = 0.205 of exact exchange (with ε∞ from r²SCAN in our DFT code); the meta-GGA r²SCAN; or the GGA PBEsol. With less exact exchange a trapped carrier tends to spread further. The cell has 144 sites, on r²SCAN's lattice from our DFT code, with the Γ point alone, a cutoff of 400 eV and the PAW files Al_GW, Hf_sv, O, W_sv_GW and Zr_sv_GW. The starting structure and the spin came from an earlier search over sites, shapes and spins, in r²SCAN and HSE06 in our DFT code. HSE06 relaxed it at that spin, aiming at forces under 0.05 eV/Å. Each method was then made self-consistent at that one structure and spin, from HSE06's orbitals. The contact term includes VASP's perturbative term for the core's polarisation at O, which VASP finds with a GGA's potential in every method. It leaves out the frozen core's polarisation at Al, Hf, W and Zr. No quadrupole coupling is given for Hf, as the field gradient there depends too much on the PAW file or on spin–orbit coupling. The calculation is scalar-relativistic, with no spin–orbit coupling, and so has no g shift and no orbital term. It has no vibrations either. Nuclear spins, moments and abundances are from EasySpin's table, after Stone (IAEA INDC(NDS)-0658 and 0650).", "lab_check": "For nuclei other than transition-metal guests' own, the method passed its check against 73 measured couplings of 45 centres: HSE06's median error in a coupling's size was 7%, with 65 within 30%. DD-PBE0's was 7%, r²SCAN's 10% and PBEsol's 19%. HSE06's median error in 16 measured quadrupole couplings' sizes was 8%, and 58 of 71 centres had the point group of their source's model. Signs weren't checked, and many of the measured values were read from abstracts or from others' tables. Another 8 measured centres have no finished calculation.", "known_error": "In tests in HSE06 on a few centres, the largest coupling of the atom with the most spin changed by up to 7% in a cell twice as large (5 centres, in SiC, AlN, Si₃N₄ and HfO₂), by up to 3% with a higher cutoff and finer grids (9 centres), and by under 1% when relaxed further (10). In the first two of those tests, weaker couplings changed by up to 11% and 6%. All of those were at the Γ point. For five more centres in smaller cells of InGaZnO₄, In₂O₃ and ZnO, three of them at a mean-value point, the higher cutoff and finer grids changed none by over 4%. In narrower gaps the spin reaches further, and the errors are larger: for Se⁺ in Si, in PBEsol, 512 sites on a mesh changed the nearest Si's coupling by about 20%, and a weaker one by over a factor of two. Each PAW file was tested on a few small radicals or free ions, against all-electron X2C in PySCF in the same functional, with the coupling's operator by our own code. Each isotope below has VASP's error in a for the worst test with s-like spin, and for the worst with pure p or d spin, whose a comes from polarisation alone, where there was such a test. Those errors are percentages of the all-electron HSE06 value, and a positive one lies on the side away from zero. With p or d spin, much of r²SCAN's and PBEsol's difference from HSE06 in a is this error in the core's treatment, so b and the atoms' spins compare the functionals more fairly. The field gradients weren't tested in that way. Quadrupole couplings of B, Zn, Ga, Ge and In may be somewhat off. Searching 61 defects again, with three times the random moves, found a lower state at 7 of their 183 stable charges (4%).", "definitions": "Couplings are for H = S·A·I, with the state's whole spin S, and include the sign of the isotope's magnetic moment. The isotropic part a is the contact term. The axial part b is half of the dipolar principal value of largest size, so an axial tensor has a + 2b along its axis and a − b across it. At g = 2, 28.0 MHz splits a line by 1 mT. Vzz is the electric field gradient's principal value of largest size, and η is |Vxx − Vyy|/|Vzz|. In the methods other than HSE06, b and Vzz are from the principal values whose axes lie nearest to HSE06's. An atom's spin is the net spin, in electrons, of all the space that is nearer to it than to any other atom, so a vacancy's is shared among its neighbours. The parts by angular momentum are those within its PAW sphere, which misses much of a diffuse orbital and can take in some of a neighbour's. Places are in Å from the defect's middle. They and the axes are in the Cartesian frame of the primitive cell below. A small v is a vacancy.", "notes": ["The quadrupole coupling of Al may be somewhat too small, through its PAW file.", "No a is given in r²SCAN for W. In the other methods it may be well off too, through the PAW file. ", "A small a of Zr is rough, and wasn't used in finding the point group. The couplings were calculated with VASP's fine grid doubled. "], "structure_in_HSE06": {"in_words": "One Al lies 0.35 Å from a 7-fold site of Zr, with 6 O at 1.92 to 1.99 Å. One W lies on a 7-fold site of Hf, with 7 O at 1.83 to 2.20 Å. Those two atoms are 4.28 Å apart.", "atoms_as_element_x_y_z_spin": ["Al -1.61 0.00 1.41 -0.01", "W 1.61 0.00 -1.41 0.00", "O 0.75 -1.50 -2.02 0.01", "O 0.53 1.08 -0.33 0.00", "O -1.94 -1.04 2.98 0.00", "O 2.52 1.22 -2.59 0.00", "O -0.69 -1.40 0.45 0.77", "O -2.66 1.27 2.44 0.00", "O -0.12 0.93 2.25 0.00", "O 1.97 -1.00 0.26 0.04", "O -2.23 1.20 -0.04 0.00", "O -3.02 -1.07 0.50 0.18", "O 3.28 -0.98 -2.01 0.00", "O 0.05 0.90 -2.64 0.00", "O 2.95 1.23 -0.17 0.00"]}, "spin_on_all_atoms_by_element": {"HSE06": {"Al": -0.01, "Hf": -0.01, "O": 1.03, "W": 0.0, "Zr": -0.01}, "DD-PBE0": {"Al": -0.01, "Hf": -0.01, "O": 1.02, "W": 0.0, "Zr": -0.01}, "r²SCAN": {"Al": -0.01, "Hf": -0.01, "O": 1.03, "W": 0.0, "Zr": -0.01}, "PBEsol": {"Al": -0.01, "Hf": -0.01, "O": 1.02, "W": 0.0, "Zr": 0.0}}, "isotopes": {"²⁷Al": {"I": "5/2", "γ/2π_MHz/T": 11.103, "Q_barn": 0.1466, "natural_abundance_percent": 100.0, "tests_on_radicals": {"with s-like spin": {"all_electron_a_in_HSE06_MHz": 640, "VASP's_error_percent": {"HSE06": -1, "r²SCAN": -5, "PBEsol": 0}}, "with pure p spin": {"all_electron_a_in_HSE06_MHz": -118, "VASP's_error_percent": {"HSE06": 4, "r²SCAN": 11, "PBEsol": -4}}, "VASP's_error_in_b_in_HSE06_percent": 0}}, "¹⁸³W": {"I": "1/2", "γ/2π_MHz/T": 1.796, "natural_abundance_percent": 14.31, "tests_on_radicals": {"with pure d spin": {"all_electron_a_in_HSE06_MHz": -355, "VASP's_error_percent": {"HSE06": 28, "r²SCAN": 46, "PBEsol": 16}}}}, "¹⁷O": {"I": "5/2", "γ/2π_MHz/T": -5.774, "Q_barn": -0.0256, "natural_abundance_percent": 0.038, "tests_on_radicals": {"with s-like spin": {"all_electron_a_in_HSE06_MHz": -275, "VASP's_error_percent": {"HSE06": 3, "r²SCAN": 15, "PBEsol": 6}}, "with pure p spin": {"all_electron_a_in_HSE06_MHz": -58.8, "VASP's_error_percent": {"HSE06": 5, "r²SCAN": 69, "PBEsol": 19}}, "VASP's_error_in_b_in_HSE06_percent": 2}}, "¹⁷⁷Hf": {"I": "7/2", "γ/2π_MHz/T": 1.728, "Q_barn": 3.37, "natural_abundance_percent": 18.6, "tests_on_radicals": {"with pure d spin": "none", "with s-like spin": {"all_electron_a_in_HSE06_MHz": 511, "VASP's_error_percent": {"HSE06": 10, "r²SCAN": 10, "PBEsol": 12}}, "VASP's_error_in_b_in_HSE06_percent": -7}}, "⁹¹Zr": {"I": "5/2", "γ/2π_MHz/T": -3.975, "Q_barn": -0.176, "natural_abundance_percent": 11.22, "tests_on_radicals": {"with pure d spin": {"all_electron_a_in_HSE06_MHz": 241, "VASP's_error_percent": {"HSE06": 16, "r²SCAN": 58}}, "with s-like spin": {"all_electron_a_in_HSE06_MHz": -255, "VASP's_error_percent": {"HSE06": -12, "r²SCAN": -9, "PBEsol": -10}}, "VASP's_error_in_b_in_HSE06_percent": 0}}}, "about_the_shells": "No symmetry was imposed on the runs. The approximate point group has those of the crystal's operations that keep the nearby atoms within 0.07 Å (0.2 Å in a flexible network, if its bonds match), and the main spins and their couplings within 15%, in HSE06 or on a mesh if one was run. Spins and tensors are averaged over it, since the supercell and its k-point often have less symmetry than the defect. Where they split like nuclei by more than that, the group found is too low. A shell is the nuclei of one element that lie about as far from the defect's middle and whose principal values match within about 5% of the largest, by symmetry or by chance. Its values are their mean, and its place, neighbours and axis are those of one of them. Only the defect's own atoms, those with the most spin and the most strongly coupled are given, and none that lies nearly as close to the defect's image in the next cell. The values are for one frozen structure, whose spin can be gathered on fewer atoms than ESR finds. A real centre that hops or tunnels between like distortions shows their average, and one on another of the host's sites may differ.", "approximate_point_group": "C1", "shells": [{"nucleus": "²⁷Al", "count": 1, "role": "the defect's own", "place_Å": "-1.61 0.00 1.41", "from_the_nearest_atom_with_the_most_spin_Å": 1.93, "neighbours": "6 O at 1.92 to 1.99 Å", "spin_on_each_atom": {"HSE06": -0.009, "DD-PBE0": -0.009, "r²SCAN": -0.009, "PBEsol": -0.007}, "spin_in_its_sphere_in_HSE06": {"s": -0.003, "p": -0.005, "d": -0.001}, "isotropic_a_MHz": {"HSE06": -27.3, "DD-PBE0": -26.6, "r²SCAN": -25.6, "PBEsol": -23.0}, "axial_b_MHz": {"HSE06": 0.97, "DD-PBE0": 0.94, "r²SCAN": 0.78, "PBEsol": 0.76}, "principal_values_in_HSE06_MHz": [-28.5, -28.0, -25.3], "axis_of_b_in_HSE06": "-0.50 0.77 0.39", "quadrupole_coupling_eQVzz/h_MHz": {"HSE06": 3.29, "DD-PBE0": 3.3, "r²SCAN": 3.17, "PBEsol": 3.4}, "η_in_HSE06": 0.58}, {"nucleus": "¹⁸³W", "count": 1, "role": "the defect's own", "place_Å": "1.61 0.00 -1.41", "from_the_nearest_atom_with_the_most_spin_Å": 3.27, "neighbours": "7 O at 1.83 to 2.20 Å", "spin_on_each_atom": {"HSE06": -0.002, "DD-PBE0": -0.002, "r²SCAN": -0.002, "PBEsol": -0.001}, "spin_in_its_sphere_in_HSE06": {"d": -0.002}, "isotropic_a_MHz": {"HSE06": -1.69, "DD-PBE0": -1.59, "PBEsol": -2.1}, "axial_b_MHz": {"HSE06": 0.19, "DD-PBE0": 0.2, "r²SCAN": 0.21, "PBEsol": 0.27}, "principal_values_in_HSE06_MHz": [-1.95, -1.81, -1.32], "axis_of_b_in_HSE06": "-0.54 -0.36 0.76"}, {"nucleus": "¹⁷O", "count": 1, "role": "the one with the most spin in HSE06", "place_Å": "-0.69 -1.40 0.45", "neighbours": "1 Al at 1.93 Å, 1 Hf at 2.28 Å and 1 Zr at 2.53 Å", "spin_on_each_atom": {"HSE06": 0.77, "DD-PBE0": 0.745, "r²SCAN": 0.703, "PBEsol": 0.597}, "spin_in_its_sphere_in_HSE06": {"s": 0.012, "p": 0.63}, "isotropic_a_MHz": {"HSE06": -49.0, "DD-PBE0": -44.3, "r²SCAN": -89.7, "PBEsol": -26.9}, "core's_part_of_a_in_HSE06_MHz": 101, "axial_b_MHz": {"HSE06": -117, "DD-PBE0": -114, "r²SCAN": -108, "PBEsol": -89.6}, "principal_values_in_HSE06_MHz": [-283, 68.4, 67.8], "axis_of_b_in_HSE06": "0.92 0.34 -0.18", "quadrupole_coupling_eQVzz/h_MHz": {"HSE06": -12.5, "DD-PBE0": -12.1, "r²SCAN": -11.2, "PBEsol": -8.84}, "η_in_HSE06": 0.35}, {"nucleus": "¹⁷O", "count": 1, "place_Å": "-3.02 -1.07 0.50", "from_the_nearest_atom_with_the_most_spin_Å": 2.35, "neighbours": "1 Al at 1.99 Å, 1 Zr at 2.06 Å and 1 Hf at 2.16 Å", "spin_on_each_atom": {"HSE06": 0.184, "DD-PBE0": 0.199, "r²SCAN": 0.216, "PBEsol": 0.248}, "spin_in_its_sphere_in_HSE06": {"s": 0.006, "p": 0.161}, "isotropic_a_MHz": {"HSE06": -38.2, "DD-PBE0": -36.8, "r²SCAN": -47.8, "PBEsol": -28.7}, "core's_part_of_a_in_HSE06_MHz": 26.2, "axial_b_MHz": {"HSE06": -30.8, "DD-PBE0": -33.0, "r²SCAN": -35.4, "PBEsol": -38.6}, "principal_values_in_HSE06_MHz": [-99.9, -7.76, -7.09], "axis_of_b_in_HSE06": "0.94 -0.33 -0.11", "quadrupole_coupling_eQVzz/h_MHz": {"HSE06": -2.2, "DD-PBE0": -2.44, "r²SCAN": -2.69, "PBEsol": -3.21}, "η_in_HSE06": 0.56}, {"nucleus": "¹⁷O", "count": 1, "place_Å": "1.97 -1.00 0.26", "from_the_nearest_atom_with_the_most_spin_Å": 2.7, "neighbours": "1 W at 1.97 Å and 2 Zr at 2.09 to 2.39 Å", "spin_on_each_atom": {"HSE06": 0.038, "DD-PBE0": 0.041, "r²SCAN": 0.049, "PBEsol": 0.061}, "spin_in_its_sphere_in_HSE06": {"s": 0.001, "p": 0.035}, "isotropic_a_MHz": {"HSE06": -7.78, "DD-PBE0": -7.31, "r²SCAN": -10.1, "PBEsol": -5.34}, "core's_part_of_a_in_HSE06_MHz": 5.76, "axial_b_MHz": {"HSE06": -6.96, "DD-PBE0": -7.3, "r²SCAN": -8.48, "PBEsol": -9.86}, "principal_values_in_HSE06_MHz": [-21.7, -0.86, -0.78], "axis_of_b_in_HSE06": "0.99 -0.02 -0.12", "quadrupole_coupling_eQVzz/h_MHz": {"HSE06": -3.59, "DD-PBE0": -3.5, "r²SCAN": -3.29, "PBEsol": -2.93}, "η_in_HSE06": 0.73}, {"nucleus": "¹⁷⁷Hf", "count": 1, "place_Å": "-1.10 -2.72 -1.37", "from_the_nearest_atom_with_the_most_spin_Å": 2.28, "neighbours": "7 O at 2.00 to 2.31 Å", "spin_on_each_atom": {"HSE06": -0.007, "DD-PBE0": -0.006, "r²SCAN": -0.007, "PBEsol": -0.005}, "spin_in_its_sphere_in_HSE06": {"d": -0.006}, "isotropic_a_MHz": {"HSE06": -11.2, "DD-PBE0": -10.6, "r²SCAN": -11.0, "PBEsol": -9.28}, "axial_b_MHz": {"HSE06": -0.36, "DD-PBE0": -0.34, "r²SCAN": -0.36, "PBEsol": -0.28}, "principal_values_in_HSE06_MHz": [-11.9, -11.1, -10.6], "axis_of_b_in_HSE06": "0.66 0.65 0.37"}, {"nucleus": "⁹¹Zr", "count": 1, "place_Å": "1.31 -2.72 1.25", "from_the_nearest_atom_with_the_most_spin_Å": 2.53, "neighbours": "7 O at 2.05 to 2.53 Å", "spin_on_each_atom": {"HSE06": -0.004, "DD-PBE0": -0.004, "r²SCAN": -0.004, "PBEsol": -0.003}, "spin_in_its_sphere_in_HSE06": {"s": -0.001, "d": -0.003}, "isotropic_a_MHz": {"HSE06": 4.1, "DD-PBE0": 3.97, "r²SCAN": 4.22, "PBEsol": 4.08}, "axial_b_MHz": {"HSE06": -0.71, "DD-PBE0": -0.75, "r²SCAN": -0.74, "PBEsol": -0.75}, "principal_values_in_HSE06_MHz": [4.89, 4.73, 2.68], "axis_of_b_in_HSE06": "0.86 -0.31 0.41", "quadrupole_coupling_eQVzz/h_MHz": {"HSE06": -38.8, "DD-PBE0": -38.4, "r²SCAN": -37.5, "PBEsol": -35.1}, "η_in_HSE06": 0.66}, {"nucleus": "⁹¹Zr", "count": 1, "place_Å": "-4.00 -2.73 1.20", "from_the_nearest_atom_with_the_most_spin_Å": 3.64, "neighbours": "7 O at 2.06 to 2.30 Å", "spin_on_each_atom": {"HSE06": -0.001, "DD-PBE0": -0.001, "r²SCAN": -0.001, "PBEsol": 0.0}, "spin_in_its_sphere_in_HSE06": {"s": -0.001, "d": -0.001}, "isotropic_a_MHz": {"HSE06": 3.91, "DD-PBE0": 4.05, "r²SCAN": 4.67, "PBEsol": 5.3}, "axial_b_MHz": {"HSE06": -0.25, "DD-PBE0": -0.27, "r²SCAN": -0.29, "PBEsol": -0.3}, "principal_values_in_HSE06_MHz": [4.3, 4.01, 3.42], "axis_of_b_in_HSE06": "-0.39 0.91 -0.13", "quadrupole_coupling_eQVzz/h_MHz": {"HSE06": -17.7, "DD-PBE0": -17.5, "r²SCAN": -17.1, "PBEsol": -16.9}, "η_in_HSE06": 0.81}], "agreement_between_methods": {"about": "Each is against HSE06. The overlap is 1 − Σ|s − s′|/Σ(|s| + |s′|) over all atoms, and is 1 where their spins are the same. The counts and the mean are over the shells above that have a principal value of 5 MHz or more in HSE06, and the mean is of the changes' sizes, in the principal value whose axis lies nearest to that of HSE06's largest. DD-PBE0 has nearly HSE06's share of exact exchange in this host, so their agreement is little test.", "DD-PBE0": {"overlap_of_the_atoms'_spins": 0.98, "shells_with_the_same_sign_of_a": "5 of 5", "same_strongest_shell": true, "mean_change_in_the_largest_principal_value_percent": 3}, "r²SCAN": {"overlap_of_the_atoms'_spins": 0.93, "shells_with_the_same_sign_of_a": "5 of 5", "same_strongest_shell": true, "mean_change_in_the_largest_principal_value_percent": 12}, "PBEsol": {"overlap_of_the_atoms'_spins": 0.83, "shells_with_the_same_sign_of_a": "5 of 5", "same_strongest_shell": true, "mean_change_in_the_largest_principal_value_percent": 16}}, "host_crystal": {"space_group": "Pc", "primitive_cell_Å": ["0.0000 5.0511 0.0000", "-0.0077 0.0000 5.0781", "5.2654 0.0000 -0.0080"], "supercell_matrix": [[-2, 1, -1], [1, -2, -1], [-1, -2, 1]], "nearest_image_Å": 12.5}, "run_times": ["a rough start in PBEsol or PBEsol+U, an HSE06 relaxation, and the couplings in HSE06 and then in the three other methods, in VASP (144 atoms): 8,643 s on 16 vCPUs (AMD EPYC)."]}